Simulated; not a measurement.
{"formula": "C8H20Br2N2", "space_group": "P2_1/c", "property": "band gap under pressure", "method": {"name": "r²SCAN+rVV10, from cells of slightly less and more volume with the shape and atoms relaxed, at 0 K", "program": "dft", "known_error": "In our tests of r²SCAN on nine mostly stiff crystals without moments, the gap's dE/d ln V was on average 1.0 eV from the measured one and its dE/dP 7 meV per GPa, though a soft crystal's error per GPa can be many times that."}, "notes": ["Its molecules, chains or layers are only weakly bound to one another, so the modulus, and any slope per GPa, is rough.", "The remaining notes are on the crystal's structure and ground state.", "In a crystal of molecules, the gap in r²SCAN+rVV10 was typically 35 to 45% narrower than by G₀W₀ in our tests."], "values": {"gap_slope_with_pressure_meV_per_GPa": 193, "gap_slope_with_log_volume_eV": -3.42, "least_direct_gap_slope_with_log_volume_eV": -3.67, "hydrostatic_bulk_modulus_GPa": 17.7}, "structure": {"cell": {"a": 5.852, "b": 8.365, "c": 11.067, "beta": 92.42}, "sites": [["C", "4e", 0.1111, 0.0707, 0.1051], ["C", "4e", 0.1297, 0.2458, 0.4296], ["C", "4e", 0.1383, 0.6957, 0.913], ["C", "4e", 0.2059, 0.5757, 0.5453], ["H", "4e", -0.0062, 0.0394, 0.1757], ["H", "4e", 0.0041, 0.624, 0.8682], ["H", "4e", 0.0213, 0.1683, 0.3725], ["H", "4e", 0.2142, 0.1661, 0.8744], ["H", "4e", 0.2406, 0.6244, 0.9775], ["H", "4e", 0.2515, 0.1412, 0.1457], ["H", "4e", 0.2557, 0.1751, 0.4817], ["H", "4e", 0.2468, 0.7479, 0.3477], ["H", "4e", 0.2951, 0.6504, 0.6132], ["H", "4e", 0.3238, 0.545, 0.475], ["N", "4e", 0.0228, 0.6757, 0.4826], ["Br", "4e", 0.3996, 0.515, 0.2008]], "relaxed_in": "r²SCAN+rVV10", "starting_structure": "a measured one from the Crystallography Open Database"}, "ground_state": {"method": "r²SCAN+rVV10", "program": "dft", "energy_above_hull_meV_per_atom": 132, "band_gap_eV": 5.41, "magnetic_order": "none"}, "notes_on_the_results": {"notes": ["With 2% less and more volume (steps of 0.02 in ln V), and the shape and atoms relaxed, the pressure changes by +0.38 and −0.33 GPa, which is a bulk modulus of 17.7 GPa. Each 1% of volume changes a by 0.31%, b by 0.30% and c by 0.40%, and the angles too.", "The r²SCAN+rVV10 gap changes by +67 meV when squeezed and by −70 meV when stretched, so dE/d ln V is −3.42 eV and dE/dP is 193.1 meV per GPa.", "The least direct gap changes by +71 meV when squeezed and by −76 meV when stretched, so its dE/d ln V is −3.67 eV and its dE/dP is 207.5 meV per GPa."]}, "run_times": {"this_property": ["r²SCAN+rVV10 relaxation in a fixed cell, 9 runs (64 atoms, 90 k-points): from 14 s (1 step) to 63 s (5 steps) on 16 vCPUs (Intel Xeon), summing to 5.1 min.", "r²SCAN+rVV10 single point with band energies, 3 runs (64 atoms, bands at 29 k-points): from 9 s (24 k-points) to 15 s (16 k-points) on 16 vCPUs (Intel Xeon), summing to 38 s.", "Together these used 91 vCPU-minutes."]}}